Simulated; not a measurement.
{"series": "Loss of Me from AlMeₙCl₃₋ₙ as a radical, in the gas", "what_changes": "the number of Me ligands, n", "about": "These values are gathered from the members' own records, and the series may have further members that aren't given here. A pair of members is compared in the methods that have both. The methods disagree on it if two put it in opposite orders, each by more than any stated margin, and it's otherwise too close to tell if one is within that margin. Signs are counted likewise. A percentage is null where the mean size is within the margin. Agreement between methods doesn't show that they're right.", "quantities": [{"quantity": "the reaction's enthalpy at 298 K, in kJ/mol", "methods_and_checks": ["Single points, in Gaussian bases, on PBE0-D3(BJ) structures, with shared vibrational and spin–orbit terms. CCSD(T) is in a triple-zeta basis, with MP2's correction to quadruple zeta. A member may never have been made. The check that follows covers only the members that are marked as within it. On 36 measured main-group bond enthalpies (nearly all to H, halogens or alkyls, and none of them to Ga or In), ωB97M-V is off by a mean of 10 kJ/mol (3.1%), and passes the marks that were set beforehand."], "members": [{"member": "AlMeCl2", "ωB97M-V": 359.0, "PBE0-D3(BJ)": 336.8, "r²SCAN-D4": 323.3, "ωB97M(2)": 353.5, "CCSD(T)": 348.4}, {"member": "AlMe2Cl", "ωB97M-V": 356.0, "PBE0-D3(BJ)": 333.0, "r²SCAN-D4": 320.3, "ωB97M(2)": 351.9, "CCSD(T)": 345.3}, {"member": "AlMe3", "ωB97M-V": 356.5, "PBE0-D3(BJ)": 332.0, "r²SCAN-D4": 319.8, "ωB97M(2)": 351.7, "CCSD(T)": 344.5}], "agreement": {"margin": 4.0, "all methods": {"on_each_member's_sign": {"agree": 3, "disagree": 0}, "on_each_pair's_order": {"agree": 0, "disagree": 0, "too_close_to_tell": 3}}, "PBE0-D3(BJ) against ωB97M-V": {"on_each_member's_sign": {"agree": 3, "disagree": 0}, "on_each_pair's_order": {"agree": 0, "disagree": 0, "too_close_to_tell": 3}, "mean_difference": -23.2, "mean_absolute_difference_as_percent_of_the_mean_size": 6.5, "mean_absolute_difference_in_changes_between_members_as_percent_of_their_mean_size": null}, "r²SCAN-D4 against ωB97M-V": {"on_each_member's_sign": {"agree": 3, "disagree": 0}, "on_each_pair's_order": {"agree": 0, "disagree": 0, "too_close_to_tell": 3}, "mean_difference": -36.0, "mean_absolute_difference_as_percent_of_the_mean_size": 10.1, "mean_absolute_difference_in_changes_between_members_as_percent_of_their_mean_size": null}, "ωB97M(2) against ωB97M-V": {"on_each_member's_sign": {"agree": 3, "disagree": 0}, "on_each_pair's_order": {"agree": 0, "disagree": 0, "too_close_to_tell": 3}, "mean_difference": -4.8, "mean_absolute_difference_as_percent_of_the_mean_size": 1.3, "mean_absolute_difference_in_changes_between_members_as_percent_of_their_mean_size": null}, "CCSD(T) against ωB97M-V": {"on_each_member's_sign": {"agree": 3, "disagree": 0}, "on_each_pair's_order": {"agree": 0, "disagree": 0, "too_close_to_tell": 3}, "mean_difference": -11.1, "mean_absolute_difference_as_percent_of_the_mean_size": 3.1, "mean_absolute_difference_in_changes_between_members_as_percent_of_their_mean_size": null}}}, {"quantity": "the length of the bond that breaks, in Å", "methods_and_checks": ["Relaxed in PBE0-D3(BJ), in the DFT code. On 33 measured gas-phase bond lengths, PBE0-D3(BJ) is off by a mean of 0.009 Å (0.5%), and passes the marks that were set beforehand."], "members": [{"member": "AlMeCl2", "PBE0-D3(BJ)": 1.927}, {"member": "AlMe2Cl", "PBE0-D3(BJ)": 1.941}, {"member": "AlMe3", "PBE0-D3(BJ)": 1.958}]}]}